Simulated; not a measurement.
{"formula": "MgNiCo5O12", "space_group": "P1", "property": "electric field gradients and quadrupole couplings", "method": {"name": "r²SCAN+U+rVV10 (U = 2.4 eV on Ni and 2.3 eV on Co)", "program": "our DFT code", "known_error": "In our tests on 74 crystals, none a known magnet or with a U, 83 quadrupole couplings lay typically 10% from the measured ones, but small ones can be far off, and in four salts with nearly degenerate d orbitals Fe's Mössbauer splittings were mostly 1.6 to 3 times too large."}, "notes": ["The gradients are for atoms at rest. Vzz is the tensor's principal value of largest size. A coupling is the size of eQVzz/h, for the isotope's tabulated quadrupole moment Q (Stone, IAEA, INDC(NDS)-0833, 2021). A site's number counts its element's sites in the structure's order.", "The gradient at Ni is less sure than the known error says. In our repeats of gradients over 0.3 × 10²¹ V/m² that passed our other checks, our DFT code's and VASP's sizes differed by over a quarter at 17 of 48 sites of Ni and 12 of 44 of Ir, against 4% of all others.", "The gradients are those of the magnetic state, whose order, uneven filling of the orbitals or slight distortion can give a site a gradient or an asymmetry that the structure's symmetry forbids. Where it makes a site's atoms differ, the largest is given. An NQR line leaves out the hyperfine field of that order, which would split it.", "The remaining notes are on the crystal's structure and ground state.", "In our tests on oxides, the gap in r²SCAN with a U missed measured ones by 0.5 eV on average, and was about as often too wide as too narrow.", "r²SCAN+U+rVV10 can choose the wrong magnetic order, or give one to a crystal that really has none."], "caution": "Some of these results are doubtful; see the notes after them.", "structure": {"cell": {"a": 4.825, "b": 4.826, "c": 9.331, "alpha": 85.14, "beta": 80.11, "gamma": 60}, "sites": [["Mg", "1a", 0.0889, -0.1592, 0.0021], ["Ni", "1a", 0.1809, 0.8394, 0.7259], ["Co", "1a", 0.0018, 0.1722, 0.2628], ["Co", "1a", 0.3357, 0.5032, 0.2659], ["Co", "1a", 0.5101, 0.1728, 0.7386], ["Co", "1a", 0.6658, 0.8381, 0.2659], ["Co", "1a", 0.844, 0.5061, 0.7367], ["O", "1a", 0.0385, 0.5167, 0.1531], ["O", "1a", -0.0322, 0.8362, 0.3649], ["O", "1a", 0.1394, 0.1588, 0.8436], ["O", "1a", 0.2085, 0.4998, 0.6334], ["O", "1a", 0.3656, 0.8333, 0.1539], ["O", "1a", 0.305, 0.1706, 0.3638], ["O", "1a", 0.4608, 0.5231, 0.8434], ["O", "1a", 0.5546, 0.8357, 0.6334], ["O", "1a", 0.6312, 0.5076, 0.3638], ["O", "1a", 0.7107, 0.1606, 0.1539], ["O", "1a", 0.8726, 0.1817, 0.6331], ["O", "1a", 0.8252, 0.8373, 0.8434]], "relaxed_in": "r²SCAN+U+rVV10 (U = 2.4 eV on Ni and 2.3 eV on Co)", "starting_structure": "a calculated one from the Materials Project"}, "values": {"sites": {"Mg": {"Vzz_1e21_V_per_m2": -0.84, "asymmetry": 0.03, "isotope": "25Mg", "quadrupole_coupling_size_MHz": 4.02, "highest_NQR_line_MHz": 1.21}, "Ni": {"Vzz_1e21_V_per_m2": -1.78, "asymmetry": 0.05, "isotope": "61Ni", "quadrupole_coupling_size_MHz": 6.96, "highest_NQR_line_MHz": 3.48}, "Co1": {"Vzz_1e21_V_per_m2": 3.03, "asymmetry": 0.28, "Vzz_axis": "towards a neighbouring O", "isotope": "59Co", "quadrupole_coupling_size_MHz": 30.8, "highest_NQR_line_MHz": 6.54}, "Co2": {"Vzz_1e21_V_per_m2": 13.3, "asymmetry": 0.22, "Vzz_axis": "at 61° to its shortest bond (to O)", "isotope": "59Co", "quadrupole_coupling_size_MHz": 135, "highest_NQR_line_MHz": 28.8}, "Co3": {"Vzz_1e21_V_per_m2": -1.17, "asymmetry": 0.07, "Vzz_axis": "at 58° to its shortest bond (to O)", "isotope": "59Co", "quadrupole_coupling_size_MHz": 11.9, "highest_NQR_line_MHz": 2.54}, "Co4": {"Vzz_1e21_V_per_m2": 13.3, "asymmetry": 0.22, "Vzz_axis": "at 61° to its shortest bond (to O)", "isotope": "59Co", "quadrupole_coupling_size_MHz": 135, "highest_NQR_line_MHz": 28.8}, "Co5": {"Vzz_1e21_V_per_m2": 13.8, "asymmetry": 0.02, "Vzz_axis": "at 59° to its shortest bond (to O)", "isotope": "59Co", "quadrupole_coupling_size_MHz": 141, "highest_NQR_line_MHz": 30.1}, "O1": {"Vzz_1e21_V_per_m2": 1.93, "asymmetry": 0.85, "isotope": "17O", "quadrupole_coupling_size_MHz": 1.19, "highest_NQR_line_MHz": 0.323}, "O2": {"Vzz_1e21_V_per_m2": -5.68, "asymmetry": 0.48, "isotope": "17O", "quadrupole_coupling_size_MHz": 3.52, "highest_NQR_line_MHz": 1.01}, "O3": {"Vzz_1e21_V_per_m2": 3.68, "asymmetry": 0.75, "isotope": "17O", "quadrupole_coupling_size_MHz": 2.28, "highest_NQR_line_MHz": 0.628}, "O4": {"Vzz_1e21_V_per_m2": -5.92, "asymmetry": 0.54, "isotope": "17O", "quadrupole_coupling_size_MHz": 3.66, "highest_NQR_line_MHz": 1.04}, "O5": {"Vzz_1e21_V_per_m2": -2.69, "asymmetry": 0.36, "isotope": "17O", "quadrupole_coupling_size_MHz": 1.67, "highest_NQR_line_MHz": 0.488}, "O6": {"Vzz_1e21_V_per_m2": -4.34, "asymmetry": 0.6, "isotope": "17O", "quadrupole_coupling_size_MHz": 2.69, "highest_NQR_line_MHz": 0.759}, "O7": {"Vzz_1e21_V_per_m2": 3.73, "asymmetry": 0.77, "isotope": "17O", "quadrupole_coupling_size_MHz": 2.31, "highest_NQR_line_MHz": 0.634}, "O8": {"Vzz_1e21_V_per_m2": -5.97, "asymmetry": 0.53, "isotope": "17O", "quadrupole_coupling_size_MHz": 3.69, "highest_NQR_line_MHz": 1.06}, "O9": {"Vzz_1e21_V_per_m2": -4.35, "asymmetry": 0.59, "isotope": "17O", "quadrupole_coupling_size_MHz": 2.69, "highest_NQR_line_MHz": 0.762}, "O10": {"Vzz_1e21_V_per_m2": -2.68, "asymmetry": 0.36, "isotope": "17O", "quadrupole_coupling_size_MHz": 1.66, "highest_NQR_line_MHz": 0.485}, "O11": {"Vzz_1e21_V_per_m2": -5.84, "asymmetry": 0.56, "isotope": "17O", "quadrupole_coupling_size_MHz": 3.61, "highest_NQR_line_MHz": 1.03}, "O12": {"Vzz_1e21_V_per_m2": 3.72, "asymmetry": 0.79, "isotope": "17O", "quadrupole_coupling_size_MHz": 2.3, "highest_NQR_line_MHz": 0.631}}}, "ground_state": {"method": "r²SCAN+U+rVV10", "program": "our DFT code", "energy_above_hull_meV_per_atom": 136, "magnetic_order": "antiferromagnetic"}, "notes_on_the_results": {"notes": ["By Löwdin's projections, Co2's d orbitals hold 7.08 electrons, and dxy + dx²−y² − (dxz + dyz)/2 − dz² is +0.37, with z along the axis of Vzz; Co4's d orbitals hold 7.08 electrons, and dxy + dx²−y² − (dxz + dyz)/2 − dz² is +0.37, with z along the axis of Vzz; Co5's d orbitals hold 7.07 electrons, and dxy + dx²−y² − (dxz + dyz)/2 − dz² is +0.39, with z along the axis of Vzz. These counts move charge from anions to cations, so they compare only between sites with like neighbours, and to about 0.03 electron. A positive imbalance makes Vzz more positive, but uneven p orbitals, which aren't counted, often outweigh it.", "Where the asymmetry is near 1, Vzz's sign and axis say little.", "The remaining notes are on the crystal's structure and ground state.", "The crystal's relaxation moved far from the starting structure.", "The crystal's structure is within 0.1 Å of space group Cm.", "The electrons with a U may settle in several states, and this is the lowest that a search found in this cell."]}, "run_times": {"this_property": ["Our DFT code, r²SCAN+U+rVV10 single point with electric field gradients (38 atoms, 112 k-points, spin-polarised): 2.2 min on 16 vCPUs (AMD EPYC).", "Our DFT code, r²SCAN+U+rVV10 single point (38 atoms, 112 k-points, spin-polarised): 4.2 min on 16 vCPUs (Intel Xeon).", "Together these used 1.7 vCPU-hours."]}}